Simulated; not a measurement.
{"formula": "RhF3", "space_group": "Fd-3m", "property": "electric field gradients and quadrupole couplings", "method": {"name": "r²SCAN", "program": "dft", "known_error": "In our tests on 74 crystals, 83 quadrupole couplings of various elements lay typically 10% from the measured ones, and within 25% four times in five, though small ones can be far off."}, "notes": ["The gradients are for atoms at rest. Vzz is the tensor's principal value of largest size.", "The remaining notes are on the crystal's structure and ground state.", "In our tests on compounds of Rh, Ir, Pd, Pt or Au with oxygen or a halogen, the gap in r²SCAN was typically 30 to 50% narrower than HSE06's, which may itself be too wide."], "structure": {"origin_choice": 2, "cell": {"a": 10.27}, "sites": [["Rh", "16c", 0, 0, 0], ["F", "48f", 0.3261, 0.125, 0.125]], "relaxed_in": "r²SCAN", "starting_structure": "a calculated one from the Open Quantum Materials Database"}, "values": {"sites": {"Rh": {"Vzz_1e21_V_per_m2": 2.99, "asymmetry": 0.0}, "F": {"Vzz_1e21_V_per_m2": 18.3, "asymmetry": 0.71, "Vzz_axis": "along ⟨110⟩"}}}, "ground_state": {"method": "r²SCAN", "program": "dft", "energy_above_hull_meV_per_atom": 31, "magnetic_order": "none"}, "notes_on_the_results": {"notes": ["By Löwdin's projections, F's p orbital along the axis of Vzz holds 1.67 electrons, and the two across it 1.93 each on average. These counts move charge from anions to cations, so they compare only between sites with like neighbours, and to about 0.03 electron. In our tests such counts followed large changes of a gradient, but not always those of about 10%.", "The remaining notes are on the crystal's structure and ground state.", "The crystal lies 31 meV per atom above another structure of this formula, a measured one (COD 2310599) in space group R-3c."]}, "run_times": {"this_property": ["r²SCAN single point with electric field gradients (16 atoms, 5×5×5 k-mesh): 6 s on 4 vCPUs (AMD EPYC).", "r²SCAN single point (16 atoms, 5×5×5 k-mesh): 7 s on 4 vCPUs (AMD EPYC).", "Together these used 52 vCPU-seconds."]}}